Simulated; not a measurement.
{"formula": "Bi2CoAlO6", "space_group": "R3", "property": "electronic permittivity and Born charges", "method": {"name": "HSE06 perturbation theory, with the ions held, on the structure from r²SCAN+U (U = 2.3 eV on Co)", "program": "dft", "known_error": "In our tests of HSE06 on 19 crystals without moments, the electronic permittivity was typically 2% from the measured one, and at worst 35% too low."}, "notes": ["The indices and the reflectance, at normal incidence, hold well below the gap and above the vibrations, and the polarisability is by Clausius and Mossotti's relation. A single permittivity is a mean over directions, and the single index and the reflectance follow from the mean electronic permittivity. The principal indices are listed lowest first, and the birefringence is their spread.", "Tensors have x along a and y in the plane of a and b, and a Born tensor is that of the atom at its site's listed position, with a row for each direction of the field. An element's sites are numbered in the structure's order.", "The structure's stability wasn't tested in HSE06.", "The values leave out spin–orbit coupling.", "The remaining notes are on the crystal's structure and ground state.", "In a compound of low-spin Fe, Co or Ni without moments, the gap in r²SCAN+U can be too wide as well as too narrow."], "values": {"electronic_permittivity": 6.06, "refractive_index": 2.46, "principal_refractive_indices": [2.423, 2.48, 2.48], "birefringence": 0.057, "reflectance_below_the_gap": 0.178, "electronic_polarisability_Å3_per_formula_unit": 16.6, "electronic_permittivity_tensor": [[6.15, 0, 0], [0, 6.15, 0], [0, 0, 5.87]], "born_charges_e": [{"site": "Bi1", "mean": 4.93, "tensor": [[5.22, -0.29, 0], [0.29, 5.22, 0], [0, 0, 4.37]]}, {"site": "Bi2", "mean": 5.04, "tensor": [[5.04, 0.2, 0], [-0.2, 5.04, 0], [0, 0, 5.05]]}, {"site": "Al", "mean": 3.68, "tensor": [[3.69, 0.15, 0], [-0.15, 3.69, 0], [0, 0, 3.66]]}, {"site": "Co", "mean": 2.47, "tensor": [[2.5, 0.26, 0], [-0.26, 2.5, 0], [0, 0, 2.43]]}, {"site": "O1", "mean": -2.71, "tensor": [[-2.62, -0.32, 0.33], [-0.07, -2.89, -0.02], [0.42, -0.08, -2.63]]}, {"site": "O2", "mean": -2.66, "tensor": [[-2.87, 0, 0.27], [-0.04, -2.58, 0.39], [0.14, 0.44, -2.54]]}]}, "structure": {"cell": {"a": 5.378, "c": 13.248}, "sites": [["Bi", "3a", 0, 0, 0], ["Bi", "3a", 0, 0, 0.4981], ["Al", "3a", 0, 0, 0.2277], ["Co", "3a", 0, 0, 0.723], ["O", "9b", 0.1233, 0.3438, 0.2986], ["O", "9b", 0.1236, 0.7761, 0.7988]], "relaxed_in": "r²SCAN+U (U = 2.3 eV on Co)", "starting_structure": "a guess, made by putting other elements into a known structure and scaling its cell"}, "ground_state": {"method": "r²SCAN+U", "program": "dft", "energy_above_hull_meV_per_atom": 89, "magnetic_order": "none"}, "run_times": {"this_property": ["HSE06 single point (10 atoms, 50 k-points): 12 s on 16 vCPUs (Intel Xeon).", "HSE06 DFPT permittivity and Born charges with their ground state (10 atoms, 50 k-points, further k-points of its own for the field's response): 63 s on 16 vCPUs (Intel Xeon).", "Together these used 20 vCPU-minutes."]}}